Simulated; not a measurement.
{"formula": "ZnCrSiO5", "space_group": "P-1", "property": "band gap", "method": {"name": "HSE06, without phonons or spin–orbit coupling", "program": "dft", "known_error": "In our tests on 44 magnetic insulators of 3d metals, HSE06 missed the measured gap, mostly an edge of absorption, by 0.7 eV on average, and was usually too wide."}, "notes": ["The least direct gap is taken within one spin.", "HSE06's band edges were sought on its k-mesh, at points where the ground state's bands lie at or near their edges, and where its own levels pointed to a narrower gap. So a place that symmetry doesn't fix is usually taken from those bands, and is only rough.", "HSE06 can hold up moments and open a false gap in a compound that is really a metal, as many with one d electron or a mixed valence are.", "Coordinates of k are in the reciprocal axes of the conventional cell.", "The remaining notes are on the crystal's structure and ground state.", "r²SCAN+U can choose the wrong magnetic order, or give one to a crystal that really has none."], "caution": "The crystal's structure or ground state is in some doubt; see the notes after the results.", "values": {"band_gap_eV": 1.64, "gap_type": "indirect", "valence_top_at": "near k = (−0.04, 0.4, 0.31)", "conduction_bottom_at": "zone-boundary point k = (0, 0.5, 0)", "least_direct_gap_eV": 1.8, "least_direct_gap_at": "zone-boundary point k = (0, 0.5, 0)", "sizes_of_the_largest_moments_within_atomic_spheres_μB": {"Cr": 1.73}}, "structure": {"cell": {"a": 5.247, "b": 5.332, "c": 6.948, "alpha": 107.31, "beta": 107.8, "gamma": 98.52}, "sites": [["Zn", "2i", 0.2626, 0.6344, 0.2412], ["Cr", "1a", 0, 0, 0], ["Cr", "1b", 0, 0, 0.5], ["Si", "2i", 0.3206, 0.6314, 0.7471], ["O", "2i", 0.0868, 0.938, 0.256], ["O", "2i", 0.1305, 0.6715, 0.8958], ["O", "2i", 0.2278, 0.7483, 0.554], ["O", "2i", 0.32, 0.3082, 0.6546], ["O", "2i", 0.3495, 0.2483, 0.1063]], "relaxed_in": "r²SCAN+U (U = 1 eV on Cr)", "starting_structure": "a calculated one from the Alexandria database"}, "ground_state": {"method": "r²SCAN+U", "program": "dft", "energy_above_hull_meV_per_atom": 90, "band_gap_eV": 0.3, "magnetic_order": "ferromagnetic", "kind_of_order_is_decided_in_this_method": false}, "notes_on_the_results": {"notes": ["At their nearest, the two edges' k-points lie 0.29 Å⁻¹ apart.", "Both edges belong to the majority spin.", "The remaining notes are on the crystal's structure and ground state.", "The magnetic order is undecided, since the lowest states are too close to rank with confidence.", "The gap depends on the order: in r²SCAN+U and on the same k-points, another state, with opposed spins and no net moment, has a gap that is 0.21 eV wider."]}, "run_times": {"this_property": ["HSE06 single point with band energies (16 atoms, 45 k-points, bands at 14 k-points, spin-polarised): 40 s on 16 vCPUs (AMD EPYC)."]}}